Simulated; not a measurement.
{"formula": "CuInSiS4", "space_group": "I-4", "property": "dielectric response", "method": {"name": "r²SCAN perturbation theory, at 0 K", "program": "dft", "known_error": "In our tests against measurements, in r²SCAN, electronic permittivities over 5, in transition metals' compounds, were typically 16% too high (12 crystals), and static ones under 20 in those compounds were 13% off (10, mostly measured at room temperature)."}, "notes": ["Our six compounds of Cu had electronic permittivities 15 to 38% too high.", "The indices and the reflectance, at normal incidence, hold well below the gap and above the vibrations, and the polarisability is by Clausius and Mossotti's relation. A single permittivity is a mean over directions, and the single index and the reflectance follow from the mean electronic permittivity. The principal indices are listed lowest first, and the birefringence is their spread.", "Tensors have x along a and y in the plane of a and b, and a Born tensor is that of the atom at its site's listed position, with a row for each direction of the field.", "The listed frequencies are harmonic, at Γ and transverse, with each degenerate set given once. Stability away from Γ wasn't calculated.", "The static permittivity is for a cell that keeps its shape, so it leaves out any part from a piezoelectric strain.", "The remaining notes are on the crystal's structure and ground state.", "r²SCAN puts Cu's and Ag's filled d levels too high, so such a compound's gap is typically 0.6 to 1.1 eV too narrow, and can close."], "caution": "Some of these results are doubtful; see the notes after them.", "values": {"static_permittivity": 9.02, "electronic_permittivity": 6.22, "ionic_permittivity": 2.79, "refractive_index": 2.49, "principal_refractive_indices": [2.477, 2.504, 2.504], "birefringence": 0.027, "reflectance_below_the_gap": 0.183, "electronic_polarisability_Å3_per_formula_unit": 23.1, "static_permittivity_tensor": [[8.74, 0, 0], [0, 8.74, 0], [0, 0, 9.57]], "electronic_permittivity_tensor": [[6.27, 0, 0], [0, 6.27, 0], [0, 0, 6.14]], "born_charges_e": [{"site": "Cu", "mean": 0.68, "tensor": [[0.7, 0.07, 0], [-0.07, 0.7, 0], [0, 0, 0.63]]}, {"site": "In", "mean": 3.0, "tensor": [[3.04, 0.46, 0], [-0.46, 3.04, 0], [0, 0, 2.9]]}, {"site": "Si", "mean": 2.88, "tensor": [[2.64, -0.43, 0], [0.43, 2.64, 0], [0, 0, 3.36]]}, {"site": "S", "mean": -1.64, "tensor": [[-1.82, 0.05, 0.78], [0.1, -1.38, -0.11], [0.82, -0.35, -1.72]]}], "infrared_active_frequencies_cm-1": [85, 89, 128, 193, 232, 235, 326, 343, 469, 521], "permittivity_that_each_adds": [0.39, 0.26, 0.42, 0.45, 0.08, 0.02, 0.43, 0.08, 0.33, 0.34], "other_optical_frequencies_cm-1": [215, 295, 393], "highest_polar_longitudinal_frequency_cm-1": 543}, "structure": {"cell": {"a": 5.597, "c": 9.74}, "sites": [["Cu", "2a", 0, 0, 0], ["In", "2b", 0, 0, 0.5], ["Si", "2c", 0, 0.5, 0.25], ["S", "8g", 0.2167, 0.2547, 0.1375]], "relaxed_in": "r²SCAN", "starting_structure": "a calculated one, made by putting other elements into a structure from the Materials Project or the Crystallography Open Database and relaxing it with the learned potential PET-OMat"}, "ground_state": {"method": "r²SCAN", "program": "dft", "energy_above_hull_meV_per_atom": 0, "magnetic_order": "none"}, "notes_on_the_results": {"notes": ["The k-mesh may be coarse for the vibrations. It wasn't refined further, since a small error in their forces would change the static permittivity by under 4%.", "Of the 2.79 that the ions add to the mean permittivity, 0.45 comes from the vibration at 193 cm⁻¹ (kinetic energy 52% S, 30% Cu and 15% In), 0.43 from that at 326 cm⁻¹ (84% S and 11% In) and 0.42 from that at 128 cm⁻¹ (32% S, 29% In, 24% Cu and 14% Si). The lowest vibration that adds 0.1 or more is at 85 cm⁻¹ (41% Cu, 40% S and 17% In), and adds 0.39. The polar vibrations' mean frequency, weighted by what each adds and taken over inverse squares, is 145 cm⁻¹.", "The lowest optical vibration's kinetic energy is 41% Cu, 40% S and 17% In, and the highest one's 63% Si and 37% S."]}, "run_times": {"this_property": ["r²SCAN DFPT Γ-point phonons, permittivity and Born charges with their ground state (7 atoms, 5×5×5 k-mesh, further k-points of its own for the field's response): 25 s on 16 vCPUs (AMD EPYC)."]}}